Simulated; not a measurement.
{"formula": "Ba2CaGaTe5", "space_group": "Cmc2_1", "property": "refractive index and optical absorption", "method": {"name": "r²SCAN+rVV10 by independent particles, moved to HSE06's gap, without excitons, local fields, phonons or spin–orbit coupling", "program": "dft", "known_error": "In our test on PbTe, whose gap spin–orbit coupling nearly closes, this method falsely made it a solar cell of 28% efficiency."}, "notes": ["Spin–orbit coupling, which is left out, may change the gap and this spectrum.", "The onsets share the error of HSE06's gap. We have no test on such magnets, and in our tests on 44 magnetic insulators of 3d metals HSE06 missed the measured gap by 0.7 eV on average.", "The remaining notes are on the crystal's structure and ground state.", "A non-collinear magnetic order, of which none was calculated, may be lower.", "The ground state's band edges weren't searched for again with spin–orbit coupling, so its gap with that may be too wide. The ground state's two gaps alone don't show whether spin–orbit coupling has inverted the bands.", "Where the moments lie on non-metals, the gap in r²SCAN+rVV10 can be far narrower than a hybrid functional's.", "r²SCAN+rVV10 can choose the wrong magnetic order, or give one to a crystal that really has none."], "caution": "Some of these results are doubtful; see the notes after them.", "values": {"refractive_index_at_long_wavelengths": 3.16, "electronic_permittivity": 9.98, "refractive_index_at_589_nm": 2.35, "refractive_index_at_589_nm_by_polarisation": {"along a": 2.66, "along b": 1.93, "along c": 2.48}, "birefringence_at_long_wavelengths": 0.507, "birefringence_at_589_nm": 0.731, "abbe_number": null, "onset_of_direct_absorption_at_1_per_μm_eV": 0.81, "onset_above_band_gap_eV": 0.26, "onset_of_direct_absorption_at_10_per_μm_eV": 0.93, "direct_absorption_at_589_nm_per_μm": 11, "efficiency_of_an_ideal_solar_cell_0.5_μm_thick_by_direct_absorption_percent": 15.1}, "structure": {"cell": {"a": 4.568, "b": 19.424, "c": 14.364}, "sites": [["Ba", "4a", 0, 0.1196, 0], ["Ba", "4a", 0, 0.1355, 0.3388], ["Ca", "4a", 0, 0.1814, 0.6651], ["Ga", "4a", 0, 0.4572, 0.2796], ["Te", "4a", 0, 0.0164, 0.6801], ["Te", "4a", 0, 0.3161, 0.0134], ["Te", "4a", 0, 0.3251, 0.3236], ["Te", "4a", 0, 0.338, 0.665], ["Te", "4a", 0, 0.5177, 0.4423]], "relaxed_in": "r²SCAN+rVV10", "starting_structure": "a calculated one from the Alexandria database"}, "ground_state": {"method": "r²SCAN+rVV10", "program": "dft", "energy_above_hull_meV_per_atom": 87, "magnetic_order": "antiferromagnetic"}, "notes_on_the_results": {"notes": ["Spin–orbit coupling takes much of r²SCAN+rVV10's gap, so this spectrum, which lacks it, may be far from the real one.", "Every transition is moved up by 0.36 eV, which makes the least direct gap 0.68 eV, as in HSE06. The band gap in HSE06 is 0.55 eV, and without phonons nothing is absorbed between the two.", "The transition across r²SCAN+rVV10's least direct gap is weak: its Kane energy 2|p|²/m is 0.13 eV, as a mean over polarisations (0.40 along a, 0.00 along b and 0.00 along c). The first transition at that point whose mean Kane energy is 1 eV or more lies 2.44 eV higher.", "Some polarisation reaches 1 per μm at 0.69 eV, and at 0.83 eV all of them do, a spread of 0.14 eV. By axis, it is first reached at 0.69 eV along a, 0.82 eV along b and 0.83 eV along c.", "Up to 8 eV, the mean ε₂, smoothed by 0.1 eV, has peaks of 6.5 at 1.0 eV, 6.3 at 1.4 eV, 3.0 at 2.5 eV and 11 at 5.4 eV.", "Light of 589 nm lies above the direct gap, so the index there is the real part of a complex one, which we haven't tested and which can change fast with the wavelength. The mean index rises by 0.2125 from 656 to 486 nm, for an Abbe number of 6.4, which doesn't count, since the crystal absorbs at or near those wavelengths.", "Sunlight (AM1.5G) offers 64.6 mA/cm² above the band gap of 0.55 eV, of which a film 500 nm thick on a mirror, with no reflection at its front, absorbs 56.9 by direct transitions. With only the radiative loss of a perfect absorber with that gap, a film's efficiency would be 15.1%. That is as uncertain as the absorption near the edge.", "The shift exceeds the gap that it corrects, so the strength of the absorption near the edge is uncertain. Where that absorption is strong, the index is uncertain too, even at long wavelengths. In a magnet one shift for all transitions is crude, and those within an ion's own shell, which colour many such crystals, are missing. Its magnetic order, with its orbitals, has less symmetry than the given structure, and so adds to any difference between polarisations. Domains, or warmth, would average that part out. If p, d or f levels of Te form a band edge, spin–orbit coupling mixes them, which can brighten a weak or forbidden transition, though not one that parity forbids, and can shrink the spread between polarisations.", "The order of its spins splits polarisations that the given structure makes alike, so the spread of the onsets is unsure, and the birefringence may owe something to that order.", "The remaining notes are on the crystal's structure and ground state.", "The crystal's relaxation moved far from the starting structure.", "In its magnetic order, a distortion shifts atoms by up to 0.01 Å, which is averaged out in the structure that is given."]}, "run_times": {"this_property": ["HSE06 single point with band energies, 3 runs (36 atoms, 4 k-points, spin-polarised): from 6.0 min (bands at 9 k-points) to 9.4 min (bands at 10 k-points) on 32 vCPUs (Intel Xeon), summing to 24 min.", "r²SCAN+rVV10 single point with independent-particle optics (36 atoms, 80 k-points, 40-point k-mesh for the optics, 521 bands, k·p interpolation between the k-points, spin-polarised): 19 min on 16 vCPUs (Intel Xeon).", "r²SCAN+rVV10 single point with independent-particle optics (36 atoms, 80 k-points, 1 k-point for the optics, 108 empty bands, spin-polarised): 16 min on 16 vCPUs (AMD EPYC).", "Together these used 22 vCPU-hours."]}}